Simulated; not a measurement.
{"formula": "ZrOs2", "space_group": "P6_3/mmc", "property": "core-level shift in X-ray photoemission", "of": {"line": "Zr 3d", "reference": "zirconium, in space group 194"}, "method": {"name": "r²SCAN without spin–orbit coupling, with a core electron lifted to the Fermi level on one atom in a supercell of 36 atoms, and the valence electrons relaxed (ΔSCF). Our own script subtracts the reference crystal's result", "program": "VASP 6.6.1", "known_error": "In our tests on 43 lines of metals it missed the measured shifts by 0.3 eV on average, and Pd's and Pt's in intermetallics were about 0.6 too high."}, "notes": ["A positive shift is a higher binding energy than the reference's. The initial-state part is from the level's depth in the ground state, and the screening part is positive where the hole is screened less well than in the reference. Satellites, vibrations and surfaces are left out.", "The level's depth is from the crystal's own cell, and the screening part from two runs of the supercell with the same settings, with the hole and without. There the hole's atom is a species of its own, and the others may have softer PAW files.", "The reference was calculated at its measured structure."], "caution": "The crystal's structure or ground state is in some doubt; see the notes after the results.", "values": {"binding_energy_from_the_fermi_level_eV": 179.21, "binding_energy_shift_eV": 0.41, "initial_state_part_eV": 0.25, "screening_part_eV": 0.16, "counted_from": "the Fermi level", "reference_counted_from": "the Fermi level"}, "structure": {"cell": {"a": 5.197, "c": 8.585}, "sites": [["Zr", "4f", "1/3", "2/3", 0.0672], ["Os", "2a", 0, 0, 0], ["Os", "6h", 0.8277, 0.6554, 0.25]], "relaxed_in": "r²SCAN", "starting_structure": "a measured one from the Crystallography Open Database"}, "ground_state": {"method": "r²SCAN", "program": "our DFT code", "energy_above_hull_meV_per_atom": 0, "magnetic_order": "none"}, "notes_on_the_results": {"notes": ["The remaining notes are on the crystal's structure and ground state.", "Learned potentials relaxed some other structures of this formula and put them higher, and DFT didn't calculate them, so one may still be lower."]}, "run_times": {"this_property": ["VASP, r²SCAN ground state with its core levels, 2 runs: 45 s (2 atoms, 5,733 k-points) and 2.2 min (12 atoms, 600 k-points) on 16 vCPUs.", "VASP, r²SCAN ΔSCF core-level binding energy from a ground state and a core-hole run, 2 runs (36 atoms): 9.2 min (48 k-points) and 9.6 min (4×4×4 k-mesh) on 16 vCPUs (AMD EPYC).", "Together these used 5.8 vCPU-hours.", "Its runs, timed or not, include those on its reference."]}}